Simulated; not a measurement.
{"step": "CH3C(CH2)OH* → CH3C(CH)OH* + H*", "face": "CsCl-type RuSi(110)", "about": "Part of a network of reactions for the thermal atomic layer deposition of RuSi on itself. The slab was cut from the crystal at rev-vdW-DF2's lattice (a = 2.931 Å), and is 6.3 Å thick, with its lowest 50% of atoms held and Ru and Si outermost. In rev-vdW-DF2 it had the lowest surface energy of 8 endings of 5 low-index faces that aren't polar, each in its smallest cell, at chemical potentials midway between those of the film's equilibria with its two neighbouring solids. In rev-vdW-DF2's tests of this slab with Cl, CO and an adatom, a finer k-mesh than the energies' moved an energy of adsorption by up to 0.03 eV (1.5%), a wider cell (where the site was the same) by 0.02 eV (1.1%), and more held layers by 0.04 eV (2.2%), where the percentages are of those energies' mean size. The film is taken to be this form of the crystal, though it may grow in another, or be amorphous.", "method": "Plane-wave PAW DFT in our DFT code. rev-vdW-DF2 made the structures and vibrations, from starts that learned potentials proposed, and r²SCAN+rVV10, optB88-vdW and RPBE are single points on those structures. optB88-vdW is close kin to rev-vdW-DF2, so their agreement shows little, and RPBE has no dispersion, so it binds large fragments too weakly. A star marks what is adsorbed. Each fragment is alone in its cell on a clean face, where a film that grows is crowded and rough. Energies are electronic, with no zero-point energy unless they say so. The slab is Ru32Si32, with its lowest 32 atoms held, in a cell of 0.97 nm² by 25 Å, with a dipole correction. Its k-mesh is 2×2 shifted for structures and 3×3 for energies, which are extrapolated from a Gaussian smearing of 0.2 eV. Each energy had a search for lower electronic states. rev-vdW-DF2's also tested for a magnet, and the other methods have spin only where it found one. Wavenumbers are with the slab held still, so by the reduced mass the stretch of a bond to one of its atoms is too low, by up to about half where that atom is much the lighter. Reactants and products are each at their lowest found, and apart, from runs that aren't among those timed here. Free molecules and solids were relaxed in rev-vdW-DF2 too, in cells and meshes of their own, and each method has one cutoff for them and the slab. Atoms count as bonded within 1.22 times the sum of their covalent radii plus 0.1 Å, and hollows of different stacking aren't told apart.", "search": "The learned potential PET-MAD began 18 scans and 40 guesses with the bonds half made, and refined the lowest, which it also tried at 24 other places. Another learned potential climbed from 32 copies of the lowest tops. DFT tried 4 of the lowest paths, and a lower one may exist. Moves between sites and conformers are taken to be faster than the step. One calculator jumped between all these structures, which is the likely cause of any warning on its trajectory's energy.", "known_errors": ["Against 15 barriers of small molecules on Ru, Rh, Ir and NiAl, derived from measurements (three are those of functionals that match molecular beams, one of them RPBE), the mean absolute error was 0.41 eV (46% of the mean size) in rev-vdW-DF2, 0.50 (55%) in r²SCAN+rVV10, 0.35 (39%) in optB88-vdW and 0.16 (18%) in RPBE. On average rev-vdW-DF2 put the 7 from the gas 0.56 eV (77%) too low, the 5 splittings on the surface 0.29 eV (31%) too low and the 3 recombinations 0.28 eV (22%) too high. In rev-vdW-DF2, 29 differences between them of over 0.2 eV (0.87 on average) were 58% off, and 86% had the right sign. So rev-vdW-DF2 missed our pass mark (0.2 eV and 25%, with differences under 50% off and 85% right in sign). RPBE met it. Trends between faces are barely tested. No measured case had a halogen, a precursor or a large ligand, or was on Mo or a silicide.", "A random 162 steps were searched again on PET-MAD alone, about three times as hard and from another seed. In rev-vdW-DF2 its top was over 0.1 eV lower (about 14% of a typical barrier) in 24, and that much higher in 11. Only 10 of the lower ones were converged saddles that lead to the products, and those were at most 0.5 eV lower.", "As a test of the program alone, VASP made r²SCAN+rVV10 single points on the same structures for 1099 steps of smaller fragments without spin. Its barriers differed from our DFT code's by a mean 0.004 eV (0.6% of their mean size), and by at most 0.03."], "outcome": "The top is a saddle that was converged on DFT's forces, with a negative curvature along its mode. DFT relaxations from its two sides gave the structures before and after it. Those could stop at 0.05 eV/Å, so either may be a shelf and no true minimum.", "top_above_the_reactants_eV": {"rev-vdW-DF2": 0.95, "r²SCAN+rVV10": 1.07, "optB88-vdW": 1.1, "RPBE": 1.21, "range": "0.26 eV, 24% of their mean size (0.15 eV without RPBE)"}, "top_above_the_free_molecule_eV": {"rev-vdW-DF2": 0.03, "r²SCAN+rVV10": 0.03, "optB88-vdW": 0.17, "RPBE": 1.21, "range": "1.18 eV, 328% of their mean size (0.14 eV without RPBE)", "signs": "too near zero to tell"}, "reaction_energy_eV": {"rev-vdW-DF2": 0.36, "r²SCAN+rVV10": 0.3, "optB88-vdW": 0.48, "RPBE": 0.61, "range": "0.31 eV, 71% of their mean size (0.18 eV without RPBE)", "signs": "agree"}, "rates": {"about": "By transition-state theory, at kT/h over the highest in free energy of the top and the two sides, with no tunnelling, diffusion or count of equivalent paths. Where two fragments meet, a constant is per site, and is to be multiplied by both coverages. The adsorbate's atoms vibrate harmonically on a rigid slab, with imaginary modes and those under 50 cm⁻¹ raised to that, which understates the entropy of what is loosely bound.", "°C": [200, 300, 400], "forward": {"rev-vdW-DF2_zero_point_change_to_the_top_eV": -0.16, "rev-vdW-DF2_prefactor_over_the_top_at_300_°C_per_s": "1.0e+12", "log10_rate_constant_per_s": {"rev-vdW-DF2": [3.5, 5.0, 6.1], "r²SCAN+rVV10": [2.2, 4.0, 5.2], "optB88-vdW": [2.0, 3.7, 5.0], "RPBE": [0.8, 2.8, 4.2], "range": [2.7, 2.2, 1.9], "range_without_RPBE": [1.5, 1.3, 1.1]}}, "backward": {"rev-vdW-DF2_zero_point_change_to_the_top_eV": 0.01, "rev-vdW-DF2_prefactor_over_the_top_at_300_°C_per_s": "3.5e+12", "log10_rate_constant_per_s": {"rev-vdW-DF2": [6.1, 7.3, 8.1], "r²SCAN+rVV10": [4.2, 5.7, 6.7], "optB88-vdW": [5.8, 7.0, 7.9], "RPBE": [6.0, 7.2, 8.0], "range": [1.9, 1.6, 1.4], "range_without_RPBE": [1.9, 1.6, 1.4]}}, "from_the_gas": {"about": "Of an ideal gas that is trapped at every collision, and then either leaves or takes this step, on 15 sites a nm².", "collisions_per_site_and_s_at_10_Pa": [11000.0, 9600.0, 8900.0], "log10_chance_per_collision": {"rev-vdW-DF2": [-4.3, -4.3, -4.3], "r²SCAN+rVV10": [-4.3, -4.4, -4.3], "optB88-vdW": [-5.8, -5.6, -5.4], "RPBE": [-16.8, -14.7, -13.1], "range": [12.5, 10.4, 8.8], "range_without_RPBE": [1.5, 1.3, 1.1]}}}, "in_rev-vdW-DF2": {"apart": {"CH3C(CH2)OH*": "C to 1 Ru", "CH3C(CH)OH*": "C to 2 Ru and 1 Si; H to 1 Ru", "H*": "H to 1 Ru"}, "along_the_path": {"before": {"eV_against_the_top_on_the_structures_mesh": -0.92, "parting_C1–H3_Å": 1.09, "bonded": "C to 1 Ru"}, "top": {"eV_against_the_top_on_the_structures_mesh": 0.0, "parting_C1–H3_Å": 1.68, "bonded": "C to 2 Ru; H to 1 Ru; C to 1 Ru"}, "after": {"eV_against_the_top_on_the_structures_mesh": -0.1, "parting_C1–H3_Å": 2.29, "bonded": "C to 2 Ru; H to 1 Ru; C to 1 Ru; O to 1 Si"}}, "at_the_top": {"bonds_to_the_slab_Å": {"C1–Ru(s)": [2.12, 2.23], "H3–Ru(s)": [1.65], "C4–Ru(s)": [2.28]}, "own_bonds_Å": {"C1–C4": 1.43, "C4–C5": 1.51, "C4–O9": 1.42}, "bader_charge_e": -0.37, "bader_charges_e": {"C1": -0.29, "C4": 0.36, "C5": 0.04, "O9": -1.09}, "work_function_eV": {"clean": 5.14, "with_it": 4.38}, "d_band_centre_of_the_bonded_atoms_when_clean_eV": -1.33, "largest_move_of_a_slab_atom_Å": 0.25, "wavenumbers_cm-1": "662i 66 127 164 178 234 269 343 412 445 534 554 613 778 910 981 1011 1073 1143 1206 1357 1368 1428 1437 1848 2924 2953 2991 3030 3422", "structure_Å": "C1 0.00 0.00 1.62; H2 -0.75 0.61 2.16; H3 1.42 0.90 1.71; C4 0.17 -1.32 2.14; C5 -0.72 -1.85 3.23; H6 -0.32 -1.56 4.22; H7 -1.74 -1.46 3.13; H8 -0.78 -2.95 3.19; O9 1.51 -1.75 2.27; H10 1.55 -2.74 2.29; Ru(s) -0.58 -1.40 -0.01; Ru(s) 1.21 0.79 0.07"}}, "notes": ["No barrier was sought between the gas and its adsorbed state."], "run_times": ["a search for a fragment's poses with the learned potential PET-MAD (74 atoms): 669 s on 16 vCPUs (AMD EPYC).", "a search for a step's saddles with the learned potential PET-MAD (74 atoms): 454 s on 16 vCPUs (Intel Xeon).", "rev-vdW-DF2 search for a saddle and its ends in our DFT code, with the learned potential PET-MAD choosing the steps, 2 runs (74 atoms): 465 to 580 s each on 16 vCPUs (AMD EPYC, Intel Xeon).", "rev-vdW-DF2 relaxation of a slab in our DFT code (64 atoms): 22 s on 16 vCPUs (AMD EPYC).", "rev-vdW-DF2 single point on a slab in our DFT code, with a search for lower electronic states, 3 runs (64 to 74 atoms): 13 to 229 s each on 16 vCPUs (AMD EPYC).", "r²SCAN+rVV10 single point on a slab in our DFT code, with a search for lower electronic states, 2 runs (64 to 74 atoms): 79 to 156 s each on 16 vCPUs (AMD EPYC, Intel Xeon).", "optB88-vdW single point on a slab in our DFT code, with a search for lower electronic states, 2 runs (64 to 74 atoms): 22 to 54 s each on 16 vCPUs (AMD EPYC, Intel Xeon).", "RPBE single point on a slab in our DFT code, with a search for lower electronic states, 2 runs (64 to 74 atoms): 19 to 48 s each on 16 vCPUs (AMD EPYC).", "searches for saddles and their ends with a learned potential, and not DFT (74 atoms): 10 s on one shared H100.", "rev-vdW-DF2 force constants of an adsorbate by finite differences in our DFT code, 2 runs (74 atoms): 316 to 495 s each on 16 vCPUs (AMD EPYC, Intel Xeon)."]}